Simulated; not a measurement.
{"formula": "Ca3Pd3Cu2", "space_group": "Cmcm", "property": "orbital make-up of the electronic states", "method": {"name": "r²SCAN, with Löwdin's projections of the states", "program": "our DFT code", "known_error": "In our tests on 61 crystals, our DFT code and VASP agreed within 0.05 eV on a centre and 1 point on a share nine times in ten, but another choice of orbitals often changes a share by 10 to 60% of itself, and typically moves a centre by 0.1 eV, or by 0.3 for an early metal's d and 0.7 for a metal's p."}, "notes": ["Our DFT code projects the states on free atoms' orbitals, made orthogonal by Löwdin's method, and our own script averages over energy, so counts and shares are approximate.", "A shell's centre is the mean energy of the middle 80% of its filled states, over all its element's atoms, and its marks are the means around their 10% and 90% points. Its count includes its share of the bonds, so a formally empty shell has one too.", "Energies are from the Fermi level, and states are counted down to −12 eV. A shell may have gaps between its marks, so its centre is a mean and needn't be a level. Weight in a distant band can pull a mark far out, and the centre too.", "Densities of states are of both spins, and are converged to about 5%, except beside narrow peaks and in dips. Those at the Fermi level are averaged over about 0.1 eV, so beside a steep edge they take in its tail.", "The empty d shell of Ca is projected on for the shares, and not for the counts.", "The d shell of Ca is wide enough to take in part of the neighbours' states, so its weight at the Fermi level can be too high."], "caution": "Some of these results are doubtful; see the notes after them.", "structure": {"cell": {"a": 4.298, "b": 10.495, "c": 14.348}, "sites": [["Ca", "4c", 0, 0.1336, 0.25], ["Ca", "8f", 0, 0.4146, 0.1047], ["Pd", "4c", 0, 0.84, 0.25], ["Pd", "8f", 0, 0.1188, 0.0406], ["Cu", "8f", 0, 0.2856, 0.5981]], "relaxed_in": "r²SCAN", "starting_structure": "a calculated one from the Alexandria database"}, "values": {"filled_shells": {"Pd 4d": {"electrons_per_atom": 9.7, "centre_eV": -2.8, "lower_mark_eV": -3.8, "upper_mark_eV": -1.4}, "Cu 3d": {"electrons_per_atom": 9.8, "centre_eV": -2.57, "lower_mark_eV": -3.6, "upper_mark_eV": -1.5}}, "states_at_the_fermi_level_per_eV_per_atom": 0.35, "mean_states_per_eV_per_atom_in_ranges_from_the_fermi_level": {"−1.5 to 0 eV": 0.65, "−0.3 to 0 eV": 0.38, "0 to 0.3 eV": 0.4, "0 to 1.5 eV": 0.42}, "shares_at_the_fermi_level_percent": {"Ca 3d": 30, "Pd 4d": 14, "Cu 3d": 6, "the rest": 50}, "states_at_the_fermi_level_per_eV_per_atom_of_its_element": {"Ca 3d": 0.28, "Pd 4d": 0.13, "Cu 3d": 0.083}}, "ground_state": {"method": "r²SCAN", "program": "our DFT code", "energy_above_hull_meV_per_atom": 74, "magnetic_order": "none"}, "notes_on_the_results": {"notes": ["Within 1.5 eV of the Fermi level the density of states, per eV and atom and averaged over about 0.1 eV, is highest (2.63) at the lower end of that range. Within 1.5 eV of the Fermi level it is lowest (0.35) at the Fermi level.", "The rest of the states lies in shells that aren't named, such as most elements' outer s, or in no orbital, as between the atoms. At the Fermi level it is so large that the named shells are a poor description. Most metals' empty p shells aren't projected on, so their neighbours' counts and shares take in part of that weight."]}, "run_times": {"this_property": ["Our DFT code, r²SCAN single point with density of states, 2 runs (16 atoms, 243 k-points, 1,445-point k-mesh for the density of states): 79 s to 1.9 min each on 16 vCPUs (Intel Xeon).", "Of these, the runs added for the analysis of the shells (methods run: r²SCAN) used 21 vCPU-minutes.", "Of these, the runs added for the analysis of the Fermi level (methods run: r²SCAN) used 31 vCPU-minutes.", "A calculation may also rest on runs that weren't added for it."]}}